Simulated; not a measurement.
{"formula": "TbMnO3", "space_group": "Pnma", "property": "the electronic and static permittivities, Born charges and optical vibrations at Γ", "method": {"name": "the dielectric response, starting from the crystal as relaxed in RPBE", "program": "our DFT code", "run_in": "RPBE", "as_run": ["Our DFT code calculated the response to a field and the vibrations at Γ by perturbation theory in RPBE, for the relaxed crystal, in its magnetic order and averaged over that order's domains."], "by_quantity": ["birefringence: RPBE, of the electrons alone, at long wavelengths; in size", "refractive index: RPBE, of the electrons alone, at long wavelengths"], "in_general": "Perturbation theory gives the electronic permittivity and, except in most magnets, the Born charges. Where it can't take the ground state's functional, another stands in. Harmonic vibrations give the ions' part. Against measurements, r²SCAN's electronic permittivity was typically 5% off (HSE06's 2%), at worst 31% high or 66% low, and the top frequency 3%. Across 120 crystals, r²SCAN's static permittivity was typically 4% off below 20, and 21% above. Our DFT code gives the electrons' response and force constants. A repeat uses VASP. Our own scripts take slopes where runs give only forces or Berry phases, impose symmetry and sum rules, find the modes, and apply Gonze and Lee's formulas.", "caveats": ["In our tests r²SCAN's ε∞ was 7% above measurement in GaAs, but 29% in Cu₂O, whose band edge has d states.", "Our PAW files hold the 4f electrons of Tb in the core, as those of a trivalent ion, so its 4f moments and levels are left out unless a method treats that shell by name."]}, "notes": ["Our DFT code calculated the response to a field and the vibrations at Γ by perturbation theory in RPBE, for the relaxed crystal, in its magnetic order and averaged over that order's domains."], "caution": "Some of these results are doubtful; see the notes after them.", "structure": {"cell": {"a": 6.034, "b": 7.424, "c": 5.362}, "sites": [["Tb", "4c", 0.0887, 0.25, 0.4826], ["Mn", "4a", 0, 0, 0], ["O", "4c", 0.4632, 0.25, 0.6126], ["O", "8d", 0.1655, 0.5532, 0.7035]], "relaxed_in": "RPBE", "starting_structure": "a measured one from the Crystallography Open Database"}, "values": {"electronic_permittivity": 7.06, "static_permittivity": 24.1, "refractive_index": 2.656, "birefringence": 0.163, "lowest_optical_vibration_at_Γ_in_cm⁻¹": 58, "highest_vibration_at_Γ_without_the_longitudinal_shift_in_cm⁻¹": 602, "highest_vibration_at_Γ_with_the_longitudinal_shift_in_cm⁻¹": 638}, "notes_on_the_results": {"notes": ["Electronic permittivity ε∞, with the ions held: 7.35 along a, 6.49 along b and 7.33 along c, with a mean of 7.06. Well below the gap and above the vibrations, the mean gives a refractive index of 2.656, and the birefringence is 0.163. In RPBE, whose gaps are usually too narrow, the least direct gap is only 1.05 eV, so the index and the figures that follow from it may be too large. In our tests r²SCAN's ε∞ was 7% above measurement in GaAs, but 29% in Cu₂O, whose band edge has d states.", "Born charges in e, as means over directions: Tb +3.90 (principal values +3.60, +3.78 and +4.31), Mn +3.50 (principal values +2.71, +3.80 and +4.00), O1 −2.42 (principal values −3.51, −2.09 and −1.64), O2 −2.49 (principal values −3.28, −2.21 and −1.99).", "Static permittivity, with the ions free and the cell held: 21.7 along a, 22.2 along b and 28.4 along c, with a mean of 24.1. Of the 17.0 that the ions add to the mean, 3.88 comes from the vibration at 176 cm⁻¹ (kinetic energy 38% Mn, 32% O and 30% Tb), 2.95 from that at 213 cm⁻¹ (51% O, 35% Mn and 15% Tb) and 2.26 from that at 140 cm⁻¹ (36% Mn, 34% Tb and 30% O). The lowest vibration that adds 0.1 or more is at 74 cm⁻¹ (72% Tb and 23% Mn), and adds 0.10. The polar vibrations' mean frequency, weighted by what each adds and taken over inverse squares, is 187 cm⁻¹.", "Optical vibrations at Γ, without the longitudinal shift, run from 58 to 602 cm⁻¹, and number 57. The lowest one's kinetic energy is 71% Tb and 26% Mn, and the highest one's 99% O. With the field that a long polar wave brings, the highest frequency in any direction is 638 cm⁻¹, and that vibration's kinetic energy is 80% O and 19% Mn."], "on_the_method": {"caveats": ["In RPBE, whose gaps are usually too narrow, the least direct gap is only 1.05 eV, so the index and the figures that follow from it may be too large."]}}, "run_times": {"this_calculation": ["Our DFT code, RPBE DFPT Γ-point phonons, permittivity and Born charges with their ground state (40 atoms, 48 k-points, 192-point k-mesh for the field's response in a reduced basis, spin-polarised): 1.9 h on 32 vCPUs (Intel Xeon)."]}}